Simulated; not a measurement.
{"defect": "interstitial In", "place": "0.6 Å into the amorphous SiO₂ from interface 1, amorphous InGaZnO₄ under amorphous SiO₂", "stack": "amorphous SiO₂ on amorphous InGaZnO₄ (model 2)", "series": ["interstitial In in a stack of amorphous SiO₂ on amorphous InGaZnO₄ (model 2), by its depth at interface 1, amorphous InGaZnO₄ under amorphous SiO₂"], "model": "The clean cell has 245 atoms and is 11.0 × 11.0 Å in the plane. It repeats 14 Å of amorphous InGaZnO₄ and 13 Å of amorphous SiO₂, with no vacuum. The periodic stack has 14 Å of amorphous InGaZnO₄ and 13 Å of amorphous SiO₂, with two abrupt interfaces and no hydrogen. Both glasses were melted and quenched together, with walls to keep their cations from mixing, on the learned potential NEP89, and then annealed on the learned potential PET-MAD, while a restraint kept the layers from polarising along the normal. This one was chosen from 8 that r²SCAN relaxed, by their energies, gaps, built-in fields and odd coordinations. r²SCAN aged it by keeping whichever of 280 local disturbances lowered it, and relaxed its atoms and its period at a fixed area. It is one model of many possible local structures.", "method": "Plane-wave PAW DFT in our DFT code, with waves that fade out about a cutoff of 510 eV and end at 561, the one k-point (¼, ¼, ¼) and 0.01 eV of Gaussian smearing. The meta-GGA r²SCAN and the screened hybrid HSE06 each relaxed all the atoms, at a fixed lattice. The learned potential PET-MAD, which knows no charge, relaxed 158 starts near this site and proposed 31 forms. Rough neutral single points, and then the relaxed states' orbitals, suggested which charges could be stable with the Fermi level between about -1.4 and 4.2 eV on HSE06's scale below. No charge past ±4 was tried, nor past ±2 in a cell that differs from the clean one only by an O atom or an added H. r²SCAN relaxed the likeliest forms, and some that were built by rule, with the charge +3, +2, +1 or 0. In each charge that it held, it also relaxed any new form among the lowest two that another learned potential found from those forms and 32 or more distortions. That search had two rounds, whose starts and forms are counted together, repeats included. The second had more and other distortions, and handed up to twice as many forms to r²SCAN. HSE06 relaxed the lowest of them and further starts, with the charge +3, +2, +1 or 0. Each charge's lowest state was then solved again, in every functional, with a free spin and a search for lower electronic states. A charge counts only if it stays at the defect. Its periodic images are removed by this study's own solution of Komsa and Pasquarello's model, with a Gaussian charge and a fitted dipole between layers of calculated permittivity, lined up at the far atoms. As a check, HSE06 relaxed each state again in a cell of twice the area, without that search. A layer's band edges are calculated apart, in the same functional on a k-mesh, and lined up by the potential at its inner atoms. They are the bulk material's, and lack a thin layer's confinement, though a monolayer's are those of the lone sheet. A crystal's have r²SCAN's shift from spin–orbit coupling, which nothing else has, and a glass's lie in the tails of its bands. No energy has vibrations or temperature.", "known_errors": "Against 10 measured levels of dangling bonds at Si and SiC under SiO₂, HSE06 was 0.58 eV off on average (28% of the gap). That failed our check, as it did no better between like cases than predicting no change. On Si its +1/0 levels were on average 0.31 eV too low (28%), and its 0/−1 levels 0.13 eV too high (12%). On SiC those of a C adatom over a second-layer C, which may not be the measured centre, were 2.01 eV too high (62%). Against 46 measured levels of main-group defects in bulk crystals, placed in the middle of such stacks' channels, HSE06 gave a value for 43, and was 0.13 eV off on average (7% of the gap). That missed our marks, but beat predicting no change between like cases. Against 24 measured levels of transition metals placed likewise, HSE06 was 0.18 eV off on average (13% of the gap). That passed our check. Against 9 measured levels in insulators, which are less surely assigned, HSE06 gave a value for 7, and was 0.54 eV off on average (8% of the insulator's calculated gap), mostly too low. That missed our marks, but beat predicting no change between like cases. Against 36 measured valence offsets at insulators, HSE06 was 0.73 eV off on average (36% of their size), mostly too low. That missed our marks, but beat predicting no change between like cases. HSE06's isotropic hyperfine couplings were a median of 22% from 9 measured ones. That missed our marks, but beat predicting no change between like cases. This stack's HSE06 barrier for holes from amorphous InGaZnO₄ into amorphous SiO₂, as a mean over its interfaces, is 0.48 eV (30%) under one laboratory's measurement. A 4×4 k-mesh moved r²SCAN's formation energies of seven defects by up to 0.03 eV (about 1%) in a stack on Si that is 12 Å wide, and a Si vacancy's by 0.18 eV (about 5%) in one of 11 Å. The search for forms had one round unless the method says two, and it can miss a lower one, above all in a glass. After one round, a harder search put some charge over 0.1 eV lower in r²SCAN in 18 of 70 random defects, by 0.55 eV on average (19% of those formation energies) and up to 1.3. After two, a third round did so in 8 of 50 others, by 0.47 eV on average (23% of those formation energies) and up to 1.0. A state with fewer than two unpaired electrons had our DFT code's light search for lower electronic states, and its standard one lowered none of 180 such states. In 139 defects, VASP's r²SCAN levels on the same structures differed by 0.02 eV on average (0.8% of the first layer's HSE06 gap).", "notes": ["In HSE06's charge +3 the stack has rebonded well beyond the defect, and an atom over 5 Å away has moved by over 1 Å. Its energy and levels include that rearrangement.", "A cell of twice the area moves HSE06's energy of charge +3 by +0.22 eV, so the values aren't converged to better than that.", "The defect may have further levels in its own layer's wider gap, since a charge whose orbital lies in the bands of amorphous InGaZnO₄ can't be kept on it here.", "At a level outside the gap of amorphous InGaZnO₄, one of the two charges would in time give its carrier to those bands. It stays at the defect here, since this thin cell's gap is wider or its own atoms hold it."], "conventions": "Edges, levels and orbitals count from each functional's own valence edge of amorphous InGaZnO₄, where that layer comes nearest to the defect. A formation energy has the Fermi level there, and exchanges atoms with tetragonal In. A solid element has its r²SCAN structure, a dense k-mesh, and no spin unless it's Cr, Mn, Fe, Co or Ni. A hybrid's energy for a metal is a doubtful zero, as the program often warned there of an unstable state, and its search lowered Co and Ni by 0.1 to 0.3 eV an atom. Atoms keep their numbers in the clean stack. The near atoms' places count from the defect's centre, with z across the layers. Each is at its periodic image nearest that, so a bond may cross the cell's edge. An IAO charge is an atom's charge in our DFT code's intrinsic atomic orbitals. A distortion includes any shift of whole layers against each other, which so small a cell can exaggerate.", "band_edges_eV": {"HSE06": {"amorphous InGaZnO₄": {"valence": 0.0, "conduction": 2.62}, "amorphous SiO₂": {"valence": -1.44, "conduction": 6.03}}, "HISS": {"amorphous InGaZnO₄": {"valence": 0.0, "conduction": 3.55}, "amorphous SiO₂": {"valence": -1.6, "conduction": 6.94}}, "TASK": {"amorphous InGaZnO₄": {"valence": 0.0, "conduction": 2.47}, "amorphous SiO₂": {"valence": -1.67, "conduction": 6.83}}, "r²SCAN": {"amorphous InGaZnO₄": {"valence": 0.0, "conduction": 1.51}, "amorphous SiO₂": {"valence": -1.42, "conduction": 4.94}}}, "lowest held charges as the Fermi level rises through the gap of amorphous InGaZnO₄": {"HSE06": ["+3", "+1"], "HISS": ["+3", "+1"], "TASK": ["+3", "+1"], "r²SCAN": ["+3"]}, "charge_transition_levels": [{"charges": "+3/+2", "eV": {"HSE06": 3.04, "HISS": 3.63, "TASK": 2.28, "r²SCAN": 2.27}, "against amorphous InGaZnO₄": {"over the conduction edge": ["HSE06", "HISS", "r²SCAN"], "in the gap": ["TASK"]}, "in_HSE06": {"both_charges_can_be_the_lowest": false, "mass_weighted_distortion_angstrom_root_u": 15.6, "note": "The two charges differ in their bonds, so the distortion and any relaxation energy include that rebonding, which may have a barrier.", "note_on_the_distortion": "Its largest move is O224's, about 5 Å from the defect, and may be a rearrangement of the stack's own. The atoms within 5 Å of the defect give 5.0 Å√u.", "from the edges of amorphous InGaZnO₄, eV": {"over_valence": 3.04, "under_conduction": -0.41}, "from the edges of amorphous SiO₂, eV": {"over_valence": 4.48, "under_conduction": 3.0}, "at the fixed atoms of charge +2": {"vertical_level_eV": 0.4, "relaxation_energy_eV": 2.63}, "eV in a cell of twice the area": 2.91}}, {"charges": "+3/+1", "eV": {"HSE06": 2.38, "HISS": 2.97, "TASK": 1.71, "r²SCAN": 1.61}, "against amorphous InGaZnO₄": {"in the gap": ["HSE06", "HISS", "TASK"], "over the conduction edge": ["r²SCAN"]}, "in_HSE06": {"both_charges_can_be_the_lowest": true, "mass_weighted_distortion_angstrom_root_u": 19.3, "note": "The two charges differ in their bonds, so the distortion and any relaxation energy include that rebonding, which may have a barrier.", "note_on_the_distortion": "Its largest move is O224's, about 5 Å from the defect, and may be a rearrangement of the stack's own. The atoms within 5 Å of the defect give 9.3 Å√u.", "from the edges of amorphous InGaZnO₄, eV": {"over_valence": 2.38, "under_conduction": 0.24}, "from the edges of amorphous SiO₂, eV": {"over_valence": 3.82, "under_conduction": 3.65}, "eV in a cell of twice the area": 2.32}}, {"charges": "+2/+1", "eV": {"HSE06": 1.73, "HISS": 2.3, "TASK": 1.15, "r²SCAN": 0.95}, "against amorphous InGaZnO₄": {"in the gap": ["HSE06", "HISS", "TASK", "r²SCAN"]}, "in_HSE06": {"both_charges_can_be_the_lowest": false, "mass_weighted_distortion_angstrom_root_u": 10.4, "note": "The two charges differ in their bonds, so the distortion and any relaxation energy include that rebonding, which may have a barrier.", "from the edges of amorphous InGaZnO₄, eV": {"over_valence": 1.73, "under_conduction": 0.89}, "from the edges of amorphous SiO₂, eV": {"over_valence": 3.17, "under_conduction": 4.3}, "at the fixed atoms of charge +2": {"vertical_level_eV": 2.87, "relaxation_energy_eV": 1.14}, "eV in a cell of twice the area": 1.72}}], "U = E(q+1) + E(q−1) − 2E(q), in eV, by q": {"+2": {"HSE06": -1.3, "HISS": -1.33, "TASK": -1.13, "r²SCAN": -1.33}}, "charge_states": [{"charge": "+3", "formation_energy_eV": {"HSE06": -7.01, "HISS": -8.7, "r²SCAN": -5.03}, "in_HSE06": {"net_spin_moment_mu_B": 0, "atoms": [{"atom": "In246", "bonds_angstrom": {"O180": 2.08, "O233": 2.164, "O134": 2.165, "O76": 2.201, "O204": 2.265, "O120": 2.301}, "iao_charge": 1.28}, {"atom": "In28", "bonds_angstrom": {"O241": 2.08, "O224": 2.098, "O120": 2.175, "O113": 2.266, "O106": 2.376}, "iao_charge": 1.28, "iao_charge_in_the_clean_stack": 1.3}, {"atom": "O180", "bonds_angstrom": {"Si151": 1.643, "In246": 2.08, "Zn58": 2.086}, "bond_angles_degrees": [89.0, 106.5, 156.7], "iao_charge": -0.97, "iao_charge_in_the_clean_stack": -0.97}, {"atom": "In29", "bonds_angstrom": {"O90": 1.996, "O181": 2.061, "O82": 2.128, "O234": 2.138, "O75": 2.364}, "iao_charge": 1.24, "iao_charge_in_the_clean_stack": 1.25}, {"atom": "O224", "bonds_angstrom": {"Si154": 1.658, "Zn44": 1.96, "In28": 2.098}, "bond_angles_degrees": [98.7, 126.7, 134.5], "iao_charge": -0.99, "iao_charge_in_the_clean_stack": -1.04}, {"atom": "In34", "bonds_angstrom": {"O98": 2.004, "O78": 2.098, "O222": 2.102, "O183": 2.262, "O82": 2.28}, "iao_charge": 1.31, "iao_charge_in_the_clean_stack": 1.29}, {"atom": "O192", "bonds_angstrom": {"Si158": 1.613, "In36": 2.182, "In23": 2.267}, "bond_angles_degrees": [94.5, 101.6, 102.0], "iao_charge": -0.88, "iao_charge_in_the_clean_stack": -0.91}, {"atom": "Zn53", "bonds_angstrom": {"O227": 1.947, "O135": 1.978, "O68": 2.182, "O92": 2.186}, "bond_angles_degrees": [81.0, 88.0, 91.3, 111.6, 126.3, 142.3], "iao_charge": 1.53, "iao_charge_in_the_clean_stack": 1.53}], "new_bonds_angstrom": {"In28–O106": 2.38, "In28–O224": 2.1, "In29–O75": 2.36, "In36–O192": 2.18, "In40–O80": 2.46, "Zn53–O92": 2.19, "Zn56–O77": 2.1, "O76–In246": 2.2, "O120–In246": 2.3, "O134–In246": 2.16, "O180–In246": 2.08, "O204–In246": 2.27, "O233–In246": 2.16}, "broken_bonds_angstrom": {"In28–O180": 3.44, "In29–O224": 4.04, "In34–O192": 3.23, "Zn53–O73": 3.39, "Zn56–O233": 3.12}, "largest_move_of_a_host_atom_angstrom": {"within 5 Å": 1.28, "beyond": 1.12}, "included_correction_for_periodic_images_eV": 0.56, "near_atoms_angstrom": {"In246": [0.2, 0.05, 0.12], "O233": [-1.2, -1.46, -0.57], "O76": [-0.49, 1.35, -1.52], "O204": [-1.77, 0.26, 1.22], "O134": [0.84, -1.74, 1.16], "O180": [1.34, 1.72, 0.61], "O120": [1.71, -1.13, -1.16], "Si157": [-2.53, -0.8, 0.12], "Zn58": [1.2, 2.35, -1.37], "In36": [0.56, -2.97, -0.6], "Zn56": [-0.88, 0.34, -3.09], "Si168": [2.36, -2.01, 1.66], "O113": [2.48, 0.95, -2.35], "O186": [-3.45, -0.14, -1.04], "Si164": [-2.33, 1.07, 2.59], "Ga6": [1.98, -0.77, -3.02], "In28": [3.69, -0.29, -0.89], "Si151": [1.79, 3.03, 1.49], "O183": [2.28, 3.66, -2.24], "O241": [4.74, 1.4, -0.25], "Si158": [0.25, 5.13, -0.03], "O90": [-3.1, -4.08, -0.73], "Zn44": [-4.62, -1.42, -1.89], "O192": [1.44, -4.96, -0.64], "O224": [4.89, -2.01, -0.76], "Si154": [4.58, -3.36, 0.15], "O75": [-1.88, -3.33, -4.2], "O106": [5.21, -0.02, -2.7], "O234": [-4.31, -2.52, -3.43], "In29": [-3.41, -4.31, -2.69], "In23": [1.07, 5.41, -2.78], "O78": [4.81, 3.08, -2.75], "O181": [-2.66, 4.85, -3.23], "O98": [4.69, -4.71, -0.67], "In34": [4.14, 4.94, -2.05], "O222": [2.98, -5.09, -3.52], "O82": [-5.27, -5.1, -3.37], "O135": [0.7, 2.03, -11.56], "O92": [0.62, 2.26, 12.18], "O68": [-2.6, 0.62, -12.52], "Zn53": [-0.67, 1.57, -12.91], "O227": [-1.84, 3.09, -13.28]}}, "change of HSE06's formation energy in a cell of twice the area, eV": 0.22, "higher_forms_without_the_electronic_search": {"r²SCAN": [{"eV_higher": 0.04, "net_spin_moment_mu_B": 0, "new_bonds_angstrom": {"In28–O106": 2.38, "In28–O224": 2.1, "In29–O75": 2.36, "In36–O192": 2.2, "In40–O80": 2.42, "Zn56–O77": 2.13, "Zn59–O89": 2.13, "O76–In246": 2.2, "O120–In246": 2.31, "O134–In246": 2.16, "O180–In246": 2.08, "O204–In246": 2.27, "O233–In246": 2.17}, "broken_bonds_angstrom": {"In28–O180": 3.47, "In28–O207": 2.53, "In29–O224": 4.06, "In34–O192": 3.22, "Zn56–O233": 3.06, "Zn59–O86": 2.95, "Zn59–O109": 2.66}}, {"eV_higher": 0.34, "net_spin_moment_mu_B": 0, "new_bonds_angstrom": {"In28–O224": 2.14, "In29–O75": 2.24, "In36–O192": 2.13, "In40–O80": 2.4, "Zn52–O208": 2.07, "Zn53–O92": 2.19, "Zn56–O186": 2.17, "O76–In246": 2.26, "O90–Si157": 1.74, "O134–In246": 2.16, "O180–In246": 2.16, "O204–In246": 1.98, "O233–In246": 2.2}, "broken_bonds_angstrom": {"In28–O180": 3.19, "In29–O224": 4.24, "In33–O186": 3.55, "In34–O192": 3.06, "Zn52–O181": 3.17, "Zn53–O73": 3.41, "Zn56–O233": 2.78, "Si157–O204": 3.43}}, {"eV_higher": 1.1, "net_spin_moment_mu_B": 0, "new_bonds_angstrom": {"In24–O212": 2.36, "In29–O98": 2.45, "In36–O192": 2.19, "Zn56–O186": 2.27, "O76–In246": 2.1, "O90–Si157": 1.73, "O134–In246": 2.18, "O180–In246": 2.32, "O204–In246": 1.96, "O233–In246": 2.15}, "broken_bonds_angstrom": {"Ga15–O191": 2.74, "In23–O192": 2.59, "In24–O76": 3.3, "In33–O186": 3.84, "Zn56–O233": 3.11, "Zn58–O180": 2.47, "Si157–O204": 3.69}}, {"eV_higher": 1.32, "net_spin_moment_mu_B": 0, "new_bonds_angstrom": {"In36–O192": 2.19, "Zn56–O77": 2.06, "O76–In246": 2.15, "O120–In246": 2.27, "O134–In246": 2.23, "O180–In246": 2.17, "O204–In246": 2.18, "O233–In246": 2.17}, "broken_bonds_angstrom": {"In24–O76": 2.63, "In34–O192": 3.02, "Zn56–O233": 3.27, "Zn58–O180": 2.42}}, {"eV_higher": 2.73, "net_spin_moment_mu_B": 0, "new_bonds_angstrom": {"Ga17–O215": 2.14, "In24–O212": 2.28, "O76–In246": 2.07, "O79–In246": 2.41, "O99–In246": 2.14, "O180–In246": 2.18, "O204–In246": 2.16}, "broken_bonds_angstrom": {"In23–O99": 2.99, "Zn58–O180": 3.12}}]}}, {"charge": "+2", "formation_energy_eV": {"HSE06": -3.97, "HISS": -5.06, "r²SCAN": -2.76}, "in_HSE06": {"net_spin_moment_mu_B": 1, "atoms": [{"atom": "In246", "bonds_angstrom": {"O180": 2.113, "O76": 2.192, "O120": 2.194, "O233": 2.199, "O134": 2.203, "O204": 2.229}, "iao_charge": 1.26}, {"atom": "In28", "bonds_angstrom": {"O241": 2.152, "O113": 2.274, "O120": 2.351}, "bond_angles_degrees": [67.1, 93.9, 148.0], "iao_charge": 0.91, "iao_charge_in_the_clean_stack": 1.3}, {"atom": "In24", "bonds_angstrom": {"O99": 2.117, "O181": 2.151, "O79": 2.177, "O122": 2.203, "O77": 2.256}, "iao_charge": 1.25, "iao_charge_in_the_clean_stack": 1.24}, {"atom": "O76", "bonds_angstrom": {"Zn56": 1.912, "Zn58": 1.948, "In246": 2.192}, "bond_angles_degrees": [88.6, 112.1, 116.7], "iao_charge": -1.1, "iao_charge_in_the_clean_stack": -1.17}, {"atom": "O180", "bonds_angstrom": {"Si151": 1.645, "Zn58": 2.097, "In246": 2.113}, "bond_angles_degrees": [87.0, 106.8, 154.6], "iao_charge": -0.97, "iao_charge_in_the_clean_stack": -0.97}, {"atom": "O207", "bonds_angstrom": {"Si153": 1.652, "Si168": 1.653}, "bond_angles_degrees": [132.3], "iao_charge": -0.89, "iao_charge_in_the_clean_stack": -0.87}, {"atom": "In34", "bonds_angstrom": {"O98": 1.995, "O222": 2.108, "O78": 2.127, "O183": 2.182, "O82": 2.268}, "iao_charge": 1.28, "iao_charge_in_the_clean_stack": 1.29}, {"atom": "O192", "bonds_angstrom": {"Si158": 1.615, "In36": 2.181, "In23": 2.307}, "bond_angles_degrees": [93.8, 99.2, 103.0], "iao_charge": -0.88, "iao_charge_in_the_clean_stack": -0.91}], "new_bonds_angstrom": {"In36–O192": 2.18, "Zn56–O77": 2.08, "O76–In246": 2.19, "O120–In246": 2.19, "O134–In246": 2.2, "O180–In246": 2.11, "O204–In246": 2.23, "O233–In246": 2.2}, "broken_bonds_angstrom": {"In24–O76": 2.55, "In28–O180": 3.22, "In28–O207": 2.56, "In34–O192": 3.04, "Zn56–O233": 3.26}, "largest_move_of_a_host_atom_angstrom": {"within 5 Å": 1.12, "beyond": 0.5}, "hirshfeld_spins": {"In28": 0.48, "O120": 0.09}, "hyperfine_couplings_MHz": [{"atom": "In28", "isotope": "In-115", "isotropic": 11344.2, "principal_values": [11286.8, 11299.1, 11446.8]}, {"atom": "O241", "isotope": "O-17", "isotropic": -97.7, "principal_values": [-118.4, -87.4, -87.2]}, {"atom": "O120", "isotope": "O-17", "isotropic": -76.6, "principal_values": [-105.2, -62.4, -62.2]}, {"atom": "O106", "isotope": "O-17", "isotropic": -82.6, "principal_values": [-101.9, -73.1, -72.8]}], "localised_orbitals": [{"eV": 0.93, "spin": "up", "filling": 1.0, "share_on_the_near_atoms": 0.65, "largest_shares": {"In28": 0.43, "O120": 0.09, "O106": 0.07, "O241": 0.07}}, {"eV": 2.38, "spin": "down", "filling": 0.0, "share_on_the_near_atoms": 0.54, "largest_shares": {"In28": 0.32, "O120": 0.07, "O241": 0.06, "O106": 0.05}}], "included_correction_for_periodic_images_eV": 0.28, "near_atoms_angstrom": {"In246": [0.15, 0.0, 0.09], "O76": [-0.59, 1.33, -1.48], "O233": [-1.26, -1.56, -0.53], "O204": [-1.74, 0.14, 1.26], "O180": [1.36, 1.66, 0.6], "O120": [1.48, -1.1, -1.26], "O134": [0.95, -1.8, 1.08], "Si157": [-2.58, -0.91, 0.19], "Zn58": [1.08, 2.32, -1.37], "In36": [0.46, -2.96, -0.66], "Zn56": [-0.92, 0.39, -3.12], "O113": [2.38, 1.01, -2.39], "Si168": [2.48, -2.08, 1.56], "Si164": [-2.31, 0.96, 2.62], "O186": [-3.53, -0.2, -0.9], "Ga6": [1.92, -0.71, -3.04], "In28": [3.59, -0.14, -0.86], "O207": [3.29, -0.64, 1.63], "Si151": [1.78, 2.97, 1.49], "O79": [-3.4, 2.77, -0.73], "In24": [-1.98, 3.3, -2.29], "O99": [-0.43, 4.32, -1.26], "O183": [2.11, 3.67, -2.21], "O77": [-1.21, 2.2, -4.1], "Si153": [4.03, 0.15, 2.88], "O241": [4.73, 1.58, -0.25], "Si158": [0.23, 5.13, 0.01], "O192": [1.38, -4.94, -0.65], "O122": [-3.7, 2.48, -3.38], "In23": [0.9, 5.41, -2.81], "O78": [4.67, 3.15, -2.81], "In34": [3.87, 4.94, -1.98], "O181": [-2.95, 5.06, -3.05], "O222": [2.8, -5.07, -3.5], "O98": [4.56, -5.2, -0.32], "O82": [5.43, -5.05, -3.28]}}, "change of HSE06's formation energy in a cell of twice the area, eV": 0.1, "higher_forms_without_the_electronic_search": {"r²SCAN": [{"eV_higher": 0.43, "net_spin_moment_mu_B": 1, "new_bonds_angstrom": {"Ga6–O202": 2.01, "In36–O126": 2.33, "In36–O192": 2.17, "In36–O218": 2.4, "Zn44–O120": 2.15, "Zn56–O77": 2.01, "O76–In246": 2.28, "O134–In246": 2.27, "O204–In246": 2.28, "O233–In246": 2.07}, "broken_bonds_angstrom": {"In34–O192": 2.91, "In36–O87": 3.84, "In36–O233": 4.45, "Zn44–O234": 2.61, "Zn56–O233": 3.25}}, {"eV_higher": 1.52, "net_spin_moment_mu_B": 1, "new_bonds_angstrom": {"Ga17–O215": 2.22, "O76–In246": 2.11, "O180–In246": 2.19, "O204–In246": 2.25}, "broken_bonds_angstrom": {"Zn58–O180": 3.2}}]}}, {"charge": "+1", "formation_energy_eV": {"HSE06": -2.24, "HISS": -2.76, "r²SCAN": -1.81}, "in_HSE06": {"net_spin_moment_mu_B": 0, "atoms": [{"atom": "In246", "bonds_angstrom": {"O120": 2.122, "O180": 2.127, "O134": 2.176, "O76": 2.209, "O204": 2.238, "O233": 2.284}, "iao_charge": 1.26}, {"atom": "In28", "bonds_angstrom": {"O241": 2.227, "Ga6": 2.857}, "bond_angles_degrees": [132.2], "iao_charge": 0.57, "iao_charge_in_the_clean_stack": 1.3}, {"atom": "O113", "bonds_angstrom": {"Ga6": 1.857, "Ga17": 1.875, "Zn58": 2.041}, "bond_angles_degrees": [96.2, 128.3, 130.8], "iao_charge": -0.9, "iao_charge_in_the_clean_stack": -0.85}, {"atom": "O120", "bonds_angstrom": {"Ga6": 1.846, "In246": 2.122, "In36": 2.152}, "bond_angles_degrees": [92.2, 126.3, 133.8], "iao_charge": -0.88, "iao_charge_in_the_clean_stack": -0.84}, {"atom": "O180", "bonds_angstrom": {"Si151": 1.64, "Zn58": 2.098, "In246": 2.127}, "bond_angles_degrees": [86.0, 107.6, 158.7], "iao_charge": -0.97, "iao_charge_in_the_clean_stack": -0.97}, {"atom": "O207", "bonds_angstrom": {"Si153": 1.626, "Si168": 1.635}, "bond_angles_degrees": [140.9], "iao_charge": -0.9, "iao_charge_in_the_clean_stack": -0.87}, {"atom": "In34", "bonds_angstrom": {"O98": 1.997, "O78": 2.116, "O222": 2.126, "O183": 2.167, "O82": 2.24}, "iao_charge": 1.28, "iao_charge_in_the_clean_stack": 1.29}, {"atom": "O192", "bonds_angstrom": {"Si158": 1.614, "In36": 2.203, "In23": 2.305}, "bond_angles_degrees": [94.1, 98.9, 102.1], "iao_charge": -0.89, "iao_charge_in_the_clean_stack": -0.91}], "new_bonds_angstrom": {"In36–O192": 2.2, "Zn56–O77": 2.19, "Zn59–O89": 2.14, "Zn59–O131": 2.0, "O76–In246": 2.21, "O120–In246": 2.12, "O134–In246": 2.18, "O180–In246": 2.13, "O204–In246": 2.24, "O233–In246": 2.28}, "broken_bonds_angstrom": {"In28–O113": 2.62, "In28–O120": 3.26, "In28–O180": 3.46, "In28–O207": 2.65, "In34–O192": 3.16, "Zn56–O233": 3.42, "Zn59–O86": 3.18, "Zn59–O109": 2.7}, "largest_move_of_a_host_atom_angstrom": {"within 5 Å": 1.45, "beyond": 0.85}, "included_correction_for_periodic_images_eV": 0.09, "near_atoms_angstrom": {"In246": [0.0, 0.0, 0.0], "O120": [0.63, -1.08, -1.72], "O180": [1.21, 1.65, 0.58], "O134": [1.06, -1.73, 0.78], "O76": [-0.74, 1.41, -1.53], "O204": [-1.82, 0.12, 1.3], "O233": [-1.47, -1.72, -0.34], "Zn58": [1.04, 2.29, -1.41], "Si157": [-2.73, -0.95, 0.29], "In36": [0.24, -2.97, -0.78], "Zn56": [-0.85, 0.22, -3.09], "O113": [2.15, 1.02, -2.57], "Si168": [2.48, -2.12, 1.46], "Ga6": [1.87, -0.75, -3.04], "Si164": [-2.36, 0.93, 2.66], "Si151": [1.72, 2.93, 1.46], "O186": [-3.63, -0.22, -0.82], "In28": [3.68, -0.29, -0.87], "O207": [3.34, -0.75, 1.71], "O183": [2.11, 3.65, -2.24], "Si153": [4.03, 0.1, 2.91], "O241": [4.79, 1.52, -0.22], "O192": [1.32, -4.88, -0.68], "Si158": [0.23, 5.14, 0.0], "Ga17": [3.04, 2.36, -3.54], "In23": [0.91, 5.36, -2.82], "O78": [4.66, 3.05, -2.81], "In34": [3.9, 4.86, -2.02], "O222": [2.82, -5.11, -3.53], "O98": [4.6, -5.28, -0.36], "O82": [5.44, -5.15, -3.3]}}, "change of HSE06's formation energy in a cell of twice the area, eV": 0.09, "higher_forms_without_the_electronic_search": {"r²SCAN": [{"eV_higher": 0.66, "net_spin_moment_mu_B": 0, "new_bonds_angstrom": {"Ga6–O202": 2.05, "In28–In246": 2.9, "In36–O126": 2.36, "In36–O192": 2.15, "Zn44–O120": 2.12, "Zn56–O77": 2.04, "O134–In246": 2.4, "O204–In246": 2.41, "O233–In246": 2.08}, "broken_bonds_angstrom": {"In34–O192": 2.69, "In36–O87": 3.69, "In36–O233": 4.44, "Zn44–O234": 2.8, "Zn56–O233": 3.1}}, {"eV_higher": 1.58, "net_spin_moment_mu_B": 0, "new_bonds_angstrom": {"In36–O192": 2.29, "O76–In246": 2.31, "O180–In246": 2.37}, "broken_bonds_angstrom": {"In34–O192": 3.21, "In36–O87": 2.81}}, {"eV_higher": 1.64, "net_spin_moment_mu_B": 0, "new_bonds_angstrom": {"O76–In246": 2.31, "O180–In246": 2.35, "O204–In246": 2.44}, "broken_bonds_angstrom": {"Zn58–O180": 3.0}}]}}], "charges_tried_and_not_held": {"HSE06": {"0": "an electron lay in the stack's own empty states, wholly or in part"}, "r²SCAN": {"0": "an electron lay in the stack's own empty states, wholly or in part"}}, "agreement_of_the_functionals": {"formation_energies_of_one_sign": "3 of 3"}, "run_times": ["r²SCAN relaxation in our DFT code, 34 runs (245 to 246 atoms): 64 to 1,217 s each on 16 vCPUs (AMD EPYC, Intel Xeon, Intel Xeon 6975P-C).", "search of the defect's forms with the learned potential PET-MAD, 2 runs (246 atoms): 1,061 to 1,352 s each on 16 vCPUs (AMD EPYC).", "r²SCAN single point with a search for lower states in our DFT code, 4 runs (245 to 246 atoms): 119 to 758 s each on 16 vCPUs (AMD EPYC, Intel Xeon, Intel Xeon 6975P-C).", "r²SCAN rough single points on the proposed forms in our DFT code, 8 runs (246 atoms): 83 to 362 s each on 16 vCPUs (AMD EPYC, Intel Xeon, Intel Xeon 6975P-C).", "relaxations with a learned potential, and not DFT, 5 runs (246 atoms): 10 to 18 s each on one shared H100.", "HSE06 relaxation in our DFT code, 3 runs (245 to 246 atoms): 491 to 544 s each on 16 vCPUs (AMD EPYC).", "HSE06 single point with a search for lower states in our DFT code (245 atoms): 36 s on one H200.", "HSE06 relaxation in our DFT code, 3 runs (246 atoms): 501 to 1,744 s each on 32 vCPUs (AMD EPYC, Intel Xeon).", "HSE06 single point with a search for lower states in our DFT code, 5 runs (246 atoms): 602 to 1,366 s each on 32 vCPUs (AMD EPYC).", "HISS single point with a search for lower states in our DFT code, 3 runs (246 atoms): 767 to 1,036 s each on 32 vCPUs (AMD EPYC, Intel Xeon).", "HISS single point with a search for lower states in our DFT code (245 atoms): 61 s on one H200.", "TASK single point with a search for lower states in our DFT code, 4 runs (245 to 246 atoms): 170 to 331 s each on 16 vCPUs (AMD EPYC, Intel Xeon).", "HSE06 relaxation in our DFT code (490 atoms): 28 s on one H200.", "HSE06 relaxation in our DFT code, 3 runs (491 atoms): 56 to 99 s each on one H100."]}